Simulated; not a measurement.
{"material": "Ru(0001) on TeO₂(100) (paratellurite structure)", "family": "metal films on ceramics with which they would react", "design": {"metal": "Ru(0001)", "substrate": "TeO2(100)"}, "interface": "Ru(0001) on TeO₂(100) (paratellurite structure)", "metal_structure": "hcp", "model": "A clean film on a clean face, at 0 K. It is strained to a common cell with at least six of its atoms to a layer, and never to a smaller one or a multiple of that, even where the two lattices match, so it usually meets the face at many different sites. The work of adhesion is the work to part them, or twice the metal's surface energy if that is less. The contact angle follows from it by the Young–Dupré equation.", "method": "r²SCAN+rVV10 with PAW at 450 eV, in the DFT code. The learned potential PET-MAD searched for the face's reconstruction and the film's placing, and DFT relaxed the lowest that it found, with the ceramic's lower half held and the film's outer layers rigid. There is no dipole correction. Each material's crystal and surface energy, and an insulator's band edges, were calculated once beforehand, and aren't among this design's timed runs.", "check_against_measurements": {"summary": "This method failed its check. On 45 pairs that would react, changes in the work of adhesion were 1.3 J/m² from those of liquid drops, mostly read at second hand, where 0.45 was allowed and predicting none gives 0.94. Under half of the large changes had the right sign. The drops' works were divided by 0.78, for temperature. A real drop lies on the products of its reaction, while this film lies on the unreacted crystal. The angle was not scored, and the height and any barrier are unchecked.", "properties": {}}, "work_of_adhesion_J_per_m2": 1.17, "work_to_part_J_per_m2": 1.17, "work_to_part_before_sides_relax_J_per_m2": 1.92, "work_to_part_by_PET_MAD_J_per_m2": 0.7, "given_back_as_sides_relax_J_per_m2": {"film": 0.06, "ceramic": 0.69}, "contact_angle_degrees": 130, "metal_surface_energy_J_per_m2": 3.24, "ceramic_surface_energy_mean_of_both_faces_J_per_m2": 0.66, "first_layer_above_highest_ceramic_atom_angstrom": 2.08, "first_layer_to_nearest_ceramic_atom": {"Ru–Te": {"least_angstrom": 2.51, "mean_angstrom": 3.19, "film_atoms": 6, "film_atoms_near_the_least": 2, "near_means_within_angstrom": 0.35}, "Ru–O": {"least_angstrom": 2.16, "mean_angstrom": 2.92, "film_atoms": 6, "film_atoms_near_the_least": 2, "near_means_within_angstrom": 0.35}}, "in_the_top_angstrom_of_a_cell_of_the_bare_face": "1 Te and 3 O", "area_angstrom2": 36.5, "film_principal_strains": [0.0254, -0.0565], "angle_as_laid_between_film_shortest_in_plane_bond_and_face_shortest_repeat_degrees": 28.0, "k_mesh": [5, 3, 1], "electron_barrier_with_HSE06_edges_eV": 2.06, "ceramic_HSE06_gap_on_its_mesh_eV": 4.25, "barrier_range_over_the_middle_atoms_eV": 0.29, "barrier_definition": "The bulk's HSE06 conduction edge, lined up on the electrostatic potential at the slab's middle atoms, less the slab's r²SCAN+rVV10 Fermi level. The range is the span of those atoms' line-ups. That span is between single sites of a thin, relaxed slab, and isn't the mean's error. In 173 test designs the innermost atoms alone moved the mean by at most about 0.25 eV.", "bulk_HSE06_and_r2SCAN_edges_seconds_on_16_CPUs": 32, "crystals": ["TeO₂ is indexed in P41212, with a = 4.788 Å, c = 7.630 Å, as DFT relaxed it. It started from the Crystallography Open Database's entry 1530871, which PET-MAD relaxed first."], "structure_relaxed_by_PET_MAD": {"cell_angstrom": [[4.788, 0.0, 0.0], [0.0, 7.63, 0.0], [0.0, 0.0, 28.679]], "elements": ["Te", "O", "O", "O", "O", "Te", "Te", "O", "O", "O", "O", "Te", "Te", "O", "O", "O", "O", "Te", "Te", "O", "O", "O", "O", "Te", "Ru", "Ru", "Ru", "Ru", "Ru", "Ru", "Ru", "Ru", "Ru", "Ru", "Ru", "Ru", "Ru", "Ru", "Ru", "Ru", "Ru", "Ru", "Ru", "Ru", "Ru", "Ru", "Ru", "Ru"], "positions_angstrom": [[2.268, 5.615, 5.5], [0.797, 4.493, 5.656], [4.025, 2.267, 6.436], [1.636, 7.189, 6.24], [3.284, 5.097, 7.035], [4.62, 3.647, 7.432], [0.097, 0.07, 7.74], [1.249, 1.454, 8.291], [3.131, 3.333, 8.88], [0.726, 6.246, 8.774], [3.635, 0.489, 9.389], [2.509, 1.908, 9.929], [2.26, 5.748, 10.178], [1.244, 4.2, 10.655], [4.168, 2.33, 11.209], [1.629, 6.973, 11.491], [3.726, 5.307, 11.603], [4.697, 3.823, 12.222], [0.325, 7.494, 13.077], [1.321, 1.488, 13.08], [2.91, 3.564, 13.325], [1.162, 6.641, 14.531], [3.696, 0.721, 14.579], [2.486, 2.293, 14.676], [1.207, 1.786, 16.805], [3.692, 0.491, 16.711], [1.25, 4.323, 16.817], [3.674, 3.088, 16.823], [1.254, 6.834, 16.652], [3.661, 5.575, 16.813], [2.114, 3.054, 18.899], [4.495, 1.769, 18.884], [2.109, 5.612, 18.854], [4.531, 4.334, 18.924], [2.127, 0.495, 18.827], [4.533, 6.879, 18.835], [1.296, 1.784, 21.051], [3.69, 0.512, 21.051], [1.296, 4.327, 21.051], [3.69, 3.056, 21.051], [1.296, 6.871, 21.051], [3.69, 5.599, 21.051], [2.094, 3.056, 23.179], [4.487, 1.784, 23.179], [2.094, 5.599, 23.179], [4.487, 4.327, 23.179], [2.094, 0.512, 23.179], [4.487, 6.871, 23.179]]}, "structure_relaxed_by_DFT": {"cell_angstrom": [[4.788, 0.0, 0.0], [0.0, 7.63, 0.0], [0.0, 0.0, 28.679]], "elements": ["Te", "O", "O", "O", "O", "Te", "Te", "O", "O", "O", "O", "Te", "Te", "O", "O", "O", "O", "Te", "Te", "O", "O", "O", "O", "Te", "Ru", "Ru", "Ru", "Ru", "Ru", "Ru", "Ru", "Ru", "Ru", "Ru", "Ru", "Ru", "Ru", "Ru", "Ru", "Ru", "Ru", "Ru", "Ru", "Ru", "Ru", "Ru", "Ru", "Ru"], "positions_angstrom": [[2.268, 5.615, 5.5], [0.797, 4.493, 5.656], [4.025, 2.267, 6.436], [1.636, 7.189, 6.24], [3.284, 5.097, 7.035], [4.62, 3.647, 7.432], [0.097, 0.07, 7.74], [1.249, 1.454, 8.291], [3.131, 3.333, 8.88], [0.726, 6.246, 8.774], [3.635, 0.489, 9.389], [2.509, 1.908, 9.929], [2.289, 5.724, 10.121], [1.275, 4.203, 10.658], [4.184, 2.347, 11.166], [1.697, 6.966, 11.423], [3.79, 5.336, 11.534], [4.69, 3.831, 12.196], [0.279, 7.519, 12.862], [1.344, 1.471, 12.953], [2.827, 3.576, 13.147], [0.98, 6.564, 14.316], [3.644, 0.689, 14.327], [2.48, 2.264, 14.464], [1.21, 1.859, 16.586], [3.675, 0.552, 16.526], [1.238, 4.397, 16.579], [3.651, 3.133, 16.587], [1.234, 6.907, 16.436], [3.65, 5.639, 16.569], [2.099, 3.124, 18.64], [4.485, 1.837, 18.662], [2.118, 5.674, 18.598], [4.513, 4.396, 18.661], [2.103, 0.56, 18.619], [4.52, 6.932, 18.597], [1.28, 1.849, 20.781], [3.674, 0.578, 20.781], [1.28, 4.393, 20.781], [3.674, 3.121, 20.781], [1.28, 6.936, 20.781], [3.674, 5.664, 20.781], [2.078, 3.121, 22.909], [4.472, 1.849, 22.909], [2.078, 5.664, 22.909], [4.472, 4.393, 22.909], [2.078, 0.578, 22.909], [4.472, 6.936, 22.909]]}, "notes_on_the_results": {"warnings": ["By PET-MAD's energies of known phases, these two would react, by 0.24 eV an atom. This is their contact before any new phase has grown."]}, "run_times": ["search of a film's placings with PET-MAD (48 atoms): 49 s on 16 vCPUs (AMD EPYC).", "r²SCAN+rVV10 relaxation of a slab, 5 runs (24 to 48 atoms): 39 to 229 s each on 16 vCPUs (Intel Xeon).", "r²SCAN+rVV10 levels of a slab (48 atoms): 32 s on 16 vCPUs (Intel Xeon)."]}